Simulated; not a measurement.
{"formula": "CuGaZrSe3", "space_group": "Cmcm", "property": "orbital make-up of the electronic states", "method": {"name": "r²SCAN, with Löwdin's projections of the states", "program": "our DFT code", "known_error": "In our tests on 61 crystals, our DFT code and VASP agreed within 0.05 eV on a centre and 1 point on a share nine times in ten, but another choice of orbitals often changes a share by 10 to 60% of itself, and typically moves a centre by 0.1 eV, or by 0.3 for an early metal's d and 0.7 for a metal's p."}, "notes": ["Our DFT code projects the states on free atoms' orbitals, made orthogonal by Löwdin's method, and our own script averages over energy, so counts and shares are approximate.", "A shell's centre is the mean energy of the middle 80% of its filled states, over all its element's atoms, and its marks are the means around their 10% and 90% points. Its count includes its share of the bonds, so a formally empty shell has one too.", "Energies are from the valence-band top, and states are counted down to −12 eV, or −17 for Ga 4s, Ga 4p, Zr 4d and Se 4p. A shell may have gaps between its marks, so its centre is a mean and needn't be a level. Weight in a distant band can pull a mark far out, and the centre too.", "The shares of the highest filled and the lowest empty state are means over any states that are degenerate with them. Those within 0.3 eV can differ, since a flatter band nearby can outweigh that state.", "The rest of the states lies in shells that aren't named, such as most elements' outer s, or in no orbital, as between the atoms. Most metals' empty p shells aren't projected on, so their neighbours' counts and shares take in part of that weight.", "These states are calculated without spin–orbit coupling, which would split Se 4p.", "The remaining notes are on the crystal's structure and ground state.", "r²SCAN puts Cu's and Ag's filled d levels too high, so such a compound's gap is typically 0.6 to 1.1 eV too narrow, and can close."], "structure": {"cell": {"a": 3.827, "b": 13.729, "c": 10.093}, "sites": [["Cu", "4c", 0, 0.4672, 0.25], ["Ga", "4c", 0, 0.7546, 0.25], ["Zr", "4a", 0, 0, 0], ["Se", "4c", 0, 0.0774, 0.25], ["Se", "8f", 0, 0.3658, 0.0568]], "relaxed_in": "r²SCAN", "starting_structure": "a calculated one from the Alexandria database"}, "values": {"filled_shells": {"Cu 3d": {"electrons_per_atom": 9.7, "centre_eV": -2.63, "lower_mark_eV": -4.0, "upper_mark_eV": -1.2}, "Ga 4s": {"electrons_per_atom": 1.9, "centre_eV": -4.23, "lower_mark_eV": -6.4, "upper_mark_eV": -1.2}, "Ga 4p": {"electrons_per_atom": 1.0, "centre_eV": null, "lower_mark_eV": null, "upper_mark_eV": -1.5}, "Zr 4d": {"electrons_per_atom": 2.8, "centre_eV": null, "lower_mark_eV": null, "upper_mark_eV": -1.2}, "Se 4p": {"electrons_per_atom": 4.6, "centre_eV": -3.27, "lower_mark_eV": -5.4, "upper_mark_eV": -1.0}}, "shares_within_0.3_eV_of_the_valence_band_top_percent": {"Se 4p": 57, "Cu 3d": 20, "Ga 4s": 10, "Zr 4d": 9, "Ga 4p": 1, "the rest": 3}, "shares_within_0.3_eV_of_the_conduction_band_bottom_percent": {"Zr 4d": 73, "Se 4p": 14, "Ga 4p": 4, "Cu 3d": 2, "Ga 4s": 1, "the rest": 6}, "shares_of_the_highest_filled_state_percent": {"Se 4p": 52, "Ga 4s": 28, "Cu 3d": 16, "the rest": 4}, "shares_of_the_lowest_empty_state_percent": {"Zr 4d": 79, "Se 4p": 10, "Cu 3d": 2, "Ga 4p": 1, "the rest": 8}}, "ground_state": {"method": "r²SCAN", "program": "our DFT code", "energy_above_hull_meV_per_atom": 135, "magnetic_order": "none"}, "notes_on_the_results": {"notes": ["Part of Ga 4p lies far down, among the s bands, which pull its lower mark down to −13.5 eV, and can pull its centre too, which comes out at −5.40 eV, so neither is given as a value.", "Part of Zr 4d lies far down, among the s bands, which pull its lower mark down to −9.3 eV, and can pull its centre too, which comes out at −3.36 eV, so neither is given as a value."]}, "run_times": {"this_property": ["Our DFT code, r²SCAN single point with density of states (12 atoms, 192 k-points, 1,350-point k-mesh for the density of states): 36 s on 16 vCPUs (AMD EPYC)."]}}